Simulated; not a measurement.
{"formula": "Mg5Ti", "space_group": "Pmma", "property": "relaxed structure and formation energy", "method": {"name": "r²SCAN", "program": "dft", "known_error": "On alloys and other crystals with few anions or none in our tests, it missed measured formation enthalpies by 0.05 eV per atom and volumes by 1.5% on average. Its competing phases and elements may have used any of our builds. Put on one zero, their energies agreed within 0.13 meV per atom in nine of ten, but about one magnetic run in fifty ended in another state."}, "notes": ["A learned potential took the relaxation's first steps, and DFT finished it. No distortion of lower symmetry was looked for, except any that an order of spins or orbitals brings, so the crystal may be unstable against one.", "The hull is built from a list of measured and predicted phases of these elements, in the same method. Most of those were relaxed by a learned potential and then loosely by DFT, which in a few left the potential's cell as it was.", "In our tests the cohesive energies of 22 transition metals missed by 0.4 eV per atom on average, and a compound carries its elements' errors in proportion.", "The states at the Fermi level are averaged over about 0.1 eV.", "A label such as Mg1 counts that element's sites, in the structure's order.", "The formation energy is relative to hcp Mg and ω-Ti (lower in r²SCAN than its usual form).", "r²SCAN can give a metal moments that are too large, or that the real one lacks, and can choose the wrong order."], "caution": "Some of these results are doubtful; see the notes after them.", "structure": {"cell": {"a": 4.85, "b": 14.94, "c": 3.527}, "sites": [["Mg", "2e", 0.25, 0, 0.2499], ["Mg", "4k", 0.25, 0.1694, 0.7496], ["Mg", "4k", 0.25, 0.3408, 0.2466], ["Ti", "2f", 0.25, 0.5, 0.7384]], "relaxed_in": "r²SCAN", "before_relaxation": {"source": "a calculated one from the Alexandria database", "space_group": "P-6m2", "cell": {"a": 3.103, "c": 15.448}, "sites": [["Mg", "1a", 0, 0, 0], ["Mg", "2g", 0, 0, 0.3415], ["Mg", "2h", "1/3", "2/3", 0.1709], ["Ti", "1d", "1/3", "2/3", 0.5]]}}, "values": {"formation_energy_eV_per_atom": 0.06, "energy_above_hull_meV_per_atom": 60, "cohesive_energy_eV_per_atom": 2.15, "band_gap_eV": 0.0, "states_at_fermi_level_per_eV_per_atom": 0.36, "unenhanced_sommerfeld_coefficient_mJ_per_K2_per_mol_of_atoms": 0.86, "density_g_per_cm3": 2.2, "volume_Å3_per_atom": 21.29, "magnetic_order": "antiferromagnetic", "kind_of_order_is_decided_in_this_method": true, "net_moment_μB_per_formula_unit": 0.0, "dimensions_of_bonding": 3, "is_polar": false, "nearest_neighbours_Å": {"Mg–Ti": 2.94, "Mg–Mg": 2.98}, "neighbours": {"Mg1": "14 Mg (8 at 3.00 to 3.09 and 6 at 3.51 to 3.53 Å)", "Mg2": "14 Mg (8 at 3.00 to 3.11 and 6 at 3.51 to 3.53 Å)", "Mg3": "4 Ti (1 at 2.94, 1 at 2.98 and 2 at 3.40 Å) and 10 Mg (6 at 2.98 to 3.11 and 4 at 3.53 Å)", "Ti": "8 Mg (2 at 2.94, 2 at 2.98 and 4 at 3.40 Å) and 4 Ti (2 at 2.95 and 2 at 3.05 Å)"}, "lowest_mixture_of_other_formulas": [{"formula": "Mg", "share_of_atoms": 0.833}, {"formula": "Ti", "share_of_atoms": 0.167}], "energy_above_that_mixture_meV_per_atom": 60}, "notes_on_the_results": {"notes": ["The crystal's relaxation began in space group P-6m2 with 6 atoms in the primitive cell, and didn't keep that symmetry.", "Another structure of this formula, one from the Materials Project in space group P-6m2, lies 7 meV per atom above the crystal.", "Against the structure on which the magnetic orders were first compared, the lowest one's relaxation strains the crystal by up to 12.2% and shifts atoms by up to 0.45 Å."]}, "run_times": {"relaxation_and_ground_state": ["The learned potential PET-MAD, first guess at the structure, which DFT may not use (6 atoms): 15 s on 4 vCPUs (AMD EPYC).", "r²SCAN single point, 8 runs: from 4 s (6 atoms, 363 k-points, light settings) to 19 s (6 atoms, 1,024 k-points, spin-polarised) on 4 vCPUs, summing to 83 s.", "r²SCAN single point, 8 runs (spin-polarised): from 10 s (12 atoms, 216 k-points, light settings) to 73 s (24 atoms, 256 k-points) on 16 vCPUs, summing to 3.3 min.", "r²SCAN relaxation, 10 runs (spin-polarised): from 10 s (6 atoms, 432 k-points, 5 steps) to 2.5 min (24 atoms, 256 k-points, 5 steps) on 16 vCPUs, summing to 12 min.", "r²SCAN single point with band energies (24 atoms, 256 k-points, bands at 118 k-points, spin-polarised): 2.3 min on 16 vCPUs (AMD EPYC).", "Together these used 4.7 vCPU-hours."]}}